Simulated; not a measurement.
{"series": "About 7.5 foreign atoms per nm² between two crystals of Mo(001)", "what_changes": "their element", "about": "These values are gathered from the members' own records, and the series may have further members that aren't given here. A pair of members is compared in the methods that have both. The methods disagree on it if two put it in opposite orders, each by more than any stated margin, and it's otherwise too close to tell if one is within that margin. Signs are counted likewise. A percentage is null where the mean size is within the margin. Agreement between methods doesn't show that they're right.", "quantities": [{"quantity": "the specific resistance at 300 K, in fΩ m²", "methods_and_checks": ["Landauer transmission at zero bias between perfect leads, by plane-wave DFT, with every method on one structure. The value is 1/G − (1/G₁ + 1/G₂)/2, where G₁ and G₂ are the ballistic conductances of the two leads alone. A join with foreign atoms is in the lowest form that was found with the conductors' faces free to rearrange, and not as a process would leave it. Leads of one conductor are aligned or twinned, so their clean join has no ordinary grain boundary and little or no resistance, whereas two conductors' has its own. Its values can differ twofold between nearly tied forms, or between repeats. This method missed its lab check. On sharp joins of 27 pairs of elemental metals, the main method differed from the resistances measured in cold, mostly sputtered multilayers by a factor of 1.8 on average, with 16 too high, and several off by over threefold. A magnet counted by a quarter of the sum of its two spins' resistances. Without the 4 pairs that mix most in those samples the mean factor was 1.6. Where two pairs' measurements differ by over 75%, it ordered them rightly 83% of the time. Through a layer of h-BN it was many orders of magnitude under the one measurement, whose transferred sheet may not have been in clean contact. We found no usable measurement for a conducting liner, a residue or a compound's join."], "members": [{"member": "C", "note": "It has 6.7 per nm². From the bottom up, the repeat's layers of atoms around the C are 6 Mo / 6 Mo / 6 Mo + 3 C / 6 Mo + 1 C / 6 Mo / 6 Mo, with 1.5, 1.8, 1.9, 1.6 and 1.6 Å between their mean heights. The plane there that the fewest bonds between the leads' atoms cross has 60% as many as in the lower crystal, counting a bond as fading from 2.81 to 3.14 Å. Other forms, in r²SCAN: 0.929 (0.02 J/m² higher) and 0.828 (0.03 J/m² higher).", "r²SCAN": 0.948, "PBEsol": 0.906, "LAK": 1.01}, {"member": "Cl", "note": "It has 6.7 per nm². From the bottom up, the repeat's layers of atoms around the Cl are 6 Mo / 6 Mo / 4 Mo + 2 Cl / 4 Mo + 2 Cl / 6 Mo / 6 Mo, with 1.6, 1.6, 1.7, 1.7 and 1.5 Å between their mean heights. The plane there that the fewest bonds between the leads' atoms cross has 43% as many as in the lower crystal, counting a bond as fading from 2.81 to 3.14 Å. Other forms, in r²SCAN: 1.14 (0.08 J/m² higher) and 1.19 (0.12 J/m² higher).", "r²SCAN": 1.28, "PBEsol": 1.19, "LAK": 1.39}, {"member": "F", "note": "It has 6.7 per nm². From the bottom up, the repeat's layers of atoms around the F are 6 Mo / 6 Mo / 4 F + 4 Mo / 6 Mo / 6 Mo, with 1.5, 1.8, 1.7 and 1.5 Å between their mean heights. The plane there that the fewest bonds between the leads' atoms cross has 53% as many as in the lower crystal, counting a bond as fading from 2.81 to 3.14 Å. Other forms, in r²SCAN: 0.599 (0.02 J/m² higher) and 1.01 (0.03 J/m² higher).", "r²SCAN": 1.19, "PBEsol": 1.11, "LAK": 1.29}, {"member": "N", "note": "It has 6.7 per nm². From the bottom up, the repeat's layers of atoms around the N are 6 Mo / 6 Mo / 6 Mo + 4 N / 6 Mo / 6 Mo, with 1.5, 1.9, 1.9 and 1.5 Å between their mean heights. The plane there that the fewest bonds between the leads' atoms cross has 55% as many as in the lower crystal, counting a bond as fading from 2.81 to 3.14 Å. Other forms, in r²SCAN: 1.02 (0.04 J/m² higher) and 0.969 (0.05 J/m² higher).", "r²SCAN": 1.22, "PBEsol": 1.11, "LAK": 1.36}, {"member": "O", "note": "It has 6.7 per nm². From the bottom up, the repeat's layers of atoms around the O are 6 Mo / 6 Mo / 5 Mo + 2 O / 5 Mo + 2 O / 6 Mo / 6 Mo, with 1.6, 1.6, 1.6, 1.6 and 1.6 Å between their mean heights. The plane there that the fewest bonds between the leads' atoms cross has 78% as many as in the lower crystal, counting a bond as fading from 2.81 to 3.14 Å. Other forms, in r²SCAN: 0.78 (0.05 J/m² higher) and 0.953 (0.17 J/m² higher).", "r²SCAN": 0.505, "PBEsol": 0.483, "LAK": 0.53}], "agreement": {"margin": 0.02, "all methods": {"on_each_member's_sign": {"agree": 5, "disagree": 0}, "on_each_pair's_order": {"agree": 9, "disagree": 0, "too_close_to_tell": 1}}, "PBEsol against r²SCAN": {"on_each_member's_sign": {"agree": 5, "disagree": 0}, "on_each_pair's_order": {"agree": 9, "disagree": 0, "too_close_to_tell": 1}, "mean_difference": -0.0688, "mean_absolute_difference_as_percent_of_the_mean_size": 6.7, "mean_absolute_difference_in_changes_between_members_as_percent_of_their_mean_size": 12.3}, "LAK against r²SCAN": {"on_each_member's_sign": {"agree": 5, "disagree": 0}, "on_each_pair's_order": {"agree": 10, "disagree": 0}, "mean_difference": 0.0874, "mean_absolute_difference_as_percent_of_the_mean_size": 8.5, "mean_absolute_difference_in_changes_between_members_as_percent_of_their_mean_size": 15.3}}}, {"quantity": "the least work of separation that was found, with the foreign atoms free to take either face, in J/m²", "methods_and_checks": ["Plane-wave DFT, at 0 K, with the other methods as single points. A join with foreign atoms is in the lowest form that was found with the conductors' faces free to rearrange, and not as a process would leave it. Leads of one conductor are aligned or twinned, so their clean join has no ordinary grain boundary and little or no resistance, whereas two conductors' has its own. Its values can differ twofold between nearly tied forms, or between repeats. The work of separation is the least that was found for a cut at the join, with the foreign atoms free to take any place on either face, so a fast crack may need more. The leads' atoms only relax after each such move, though that can rebuild a face. None comes from or goes to the bulk on parting, so the faces keep any vacancies of the join. Works of adhesion missed our lab check, on 12 similar pairs, nearly all with Cu. Clean cells at 0 K differed from the measurements, most of which were made hot, by 99% of their size on average (10 too high)."], "members": [{"member": "C", "note": "It has 6.7 per nm². From the bottom up, the repeat's layers of atoms around the C are 6 Mo / 6 Mo / 6 Mo + 3 C / 6 Mo + 1 C / 6 Mo / 6 Mo, with 1.5, 1.8, 1.9, 1.6 and 1.6 Å between their mean heights. The plane there that the fewest bonds between the leads' atoms cross has 60% as many as in the lower crystal, counting a bond as fading from 2.81 to 3.14 Å.", "r²SCAN": 4.49, "PBEsol": 4.83, "RPBE": 3.85}, {"member": "Cl", "note": "It has 6.7 per nm². From the bottom up, the repeat's layers of atoms around the Cl are 6 Mo / 6 Mo / 4 Mo + 2 Cl / 4 Mo + 2 Cl / 6 Mo / 6 Mo, with 1.6, 1.6, 1.7, 1.7 and 1.5 Å between their mean heights. The plane there that the fewest bonds between the leads' atoms cross has 43% as many as in the lower crystal, counting a bond as fading from 2.81 to 3.14 Å. On parting, 2 Mo of the leads moved by over 1 Å (up to 3.0), and the work includes whatever that rebuilding gains.", "r²SCAN": 1.85, "PBEsol": 2.3, "RPBE": 1.13}, {"member": "F", "note": "It has 6.7 per nm². From the bottom up, the repeat's layers of atoms around the F are 6 Mo / 6 Mo / 4 F + 4 Mo / 6 Mo / 6 Mo, with 1.5, 1.8, 1.7 and 1.5 Å between their mean heights. The plane there that the fewest bonds between the leads' atoms cross has 53% as many as in the lower crystal, counting a bond as fading from 2.81 to 3.14 Å.", "r²SCAN": 3.11, "PBEsol": 3.2, "RPBE": 2.23}, {"member": "N", "note": "It has 6.7 per nm². From the bottom up, the repeat's layers of atoms around the N are 6 Mo / 6 Mo / 6 Mo + 4 N / 6 Mo / 6 Mo, with 1.5, 1.9, 1.9 and 1.5 Å between their mean heights. The plane there that the fewest bonds between the leads' atoms cross has 55% as many as in the lower crystal, counting a bond as fading from 2.81 to 3.14 Å.", "r²SCAN": 4.25, "PBEsol": 4.51, "RPBE": 3.54}, {"member": "O", "note": "It has 6.7 per nm². From the bottom up, the repeat's layers of atoms around the O are 6 Mo / 6 Mo / 5 Mo + 2 O / 5 Mo + 2 O / 6 Mo / 6 Mo, with 1.6, 1.6, 1.6, 1.6 and 1.6 Å between their mean heights. The plane there that the fewest bonds between the leads' atoms cross has 78% as many as in the lower crystal, counting a bond as fading from 2.81 to 3.14 Å.", "r²SCAN": 4.02, "PBEsol": 4.32, "RPBE": 3.27}], "agreement": {"margin": 0.05, "all methods": {"on_each_member's_sign": {"agree": 5, "disagree": 0}, "on_each_pair's_order": {"agree": 10, "disagree": 0}}, "PBEsol against r²SCAN": {"on_each_member's_sign": {"agree": 5, "disagree": 0}, "on_each_pair's_order": {"agree": 10, "disagree": 0}, "mean_difference": 0.288, "mean_absolute_difference_as_percent_of_the_mean_size": 8.1, "mean_absolute_difference_in_changes_between_members_as_percent_of_their_mean_size": 12.5}, "RPBE against r²SCAN": {"on_each_member's_sign": {"agree": 5, "disagree": 0}, "on_each_pair's_order": {"agree": 10, "disagree": 0}, "mean_difference": -0.74, "mean_absolute_difference_as_percent_of_the_mean_size": 20.9, "mean_absolute_difference_in_changes_between_members_as_percent_of_their_mean_size": 8.1}}}]}